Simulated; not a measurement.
{"material": "amorphous SiO₂/largely crystalline HfO₂ with an oxide layer of 50% Gd and 50% Ho", "family": "dipole layers between amorphous silica and largely crystalline hafnia", "design": {"dopant": "Ho", "codopant": "Gd", "share": 50}, "added_cations_1e14_per_cm2": {"Gd": 3.63, "Ho": 3.63}, "method": "Learned potentials made this structure. NEP89 quenched the two films, and PET-MAD relaxed them, and then, with every mass set to 25 u, melted the middle of the stack at 5000 K, held it at 3200 K for 4.5 ps, cooled it to 1400 K in 9 ps and then to 100 K, and relaxed it. r²SCAN in VASP at 420 eV (PAW, Γ point, dipole correction) then relaxed it for up to 12 steps, towards 0.12 eV/Å. Atoms tagged 0 stayed where the potentials put them, and those tagged 2 moved as one body. A threshold shift is the vacuum step of a blank, which is the same stack with a layer of HfO₂, less this stack's. The learned potential is poor for open 4f shells, so it melted Y in place of Gd, and only the DFT relaxation tells the two apart. There Gd is trivalent, with its 4f electrons held in the core, so their levels are left out of the gap. The learned potential is poor for open 4f shells, so it melted Y in place of Ho, and only the DFT relaxation tells the two apart. There Ho is trivalent, with its 4f electrons held in the core, so their levels are left out of the gap. Our DFT code has no PAW file of Eu, Gd or Yb with 4f in the core, so VASP calculated these cells. The undoped ones are our DFT code's.", "check_against_measurements": "This method missed its check: for six elements, differences between mean shifts were 0.32 V off, where 0.25 was allowed and predicting no change gives 0.44. That supports a large change's direction, and not its size. The other quantities are unchecked. Measured with Gd alone, in other stacks: about −0.35 V from a cap of unknown dose, though +0.11 V without the gate's silicon overlayer (Caraveo-Frescas et al., Applied Physics Letters, 2012). No measured shift was compared for Ho.", "limits": "There is no silicon channel, gate metal or fixed charge, and the layer was put at the interface by hand. The potentials have no explicit long-range electrostatics. PET-MAD's energies favour large dipoles more than r²SCAN's do, so it probably exaggerates differences between layers. The slab's free faces can set its gap. The melt's height is fixed by an assumed volume for each oxide, which the added thickness mostly repeats.", "note": "This is one small glass. Its step scatters from glass to glass by 0.6 to 1.2 V, depending on the layer, so only the mean of many is a prediction. A state's shares are of its weight inside VASP's PAW spheres, and another division would give other shares.", "caution": "Some of these results are doubtful; see the notes after them.", "zero_of_the_shifts": "The blank only adds HfO₂ to HfO₂, which should shift nothing, yet its vacuum step lies 0.26 ± 0.05 V from that of the stack with no layer, for an unknown cause. So the zero of these shifts is unsure by about that much, and those from the blank were mostly more negative than the measured ones.", "threshold_shift_of_all_cells_V": {"mean": -0.358, "standard_error": 0.07, "cells": 127, "mean_from_the_stack_with_no_layer": -0.099}, "r2SCAN": {"vacuum_step_hafnia_less_silica_eV": -1.559, "slab_gap_eV": 3.891, "highest_filled_state_shares": {"O": 0.92, "Si": 0.0, "Hf": 0.0, "Gd": 0.03, "Ho": 0.04}, "lowest_empty_state_shares": {"O": 0.21, "Si": 0.0, "Hf": 0.55, "Gd": 0.03, "Ho": 0.21}, "threshold_shift_V": -0.086, "largest_force_left_eV_per_angstrom": 0.181, "dopants": {"Gd": {"effective_coordination_number": 5.35, "oxygen_bond_angstrom": 2.298, "share_of_its_oxygens_on_Si": 0.45, "share_of_its_oxygens_on_Hf": 0.64}, "Ho": {"effective_coordination_number": 4.82, "oxygen_bond_angstrom": 2.222, "share_of_its_oxygens_on_Si": 0.45, "share_of_its_oxygens_on_Hf": 0.6}}, "Si_O_Si_bridges": 40, "oxygens_on_one_Si": 16, "O_O_bonds": 0}, "structure_from_the_learned_potentials": {"cell_angstrom": [10.5, 10.5, 29.0], "elements": "O O O O O O Si Si Si O O O Si O Si Si Si Si O O O O O Si O O O Si O O Si O O O Si O O O Si O O Si O O O O O Si Si O Si O O O O O Si O O Si O Si O Si Si Si O O Si O O O O Hf Hf O Hf Hf O O Hf O O O Hf O O O O O O O Hf O Hf O O O O O Hf Hf O O O Hf Hf Hf O Hf O Hf O O O Hf O Hf O O O O O Hf O O O O O Hf O O Hf O Hf O O O Hf O O Hf Hf O O Gd O Gd O O O Ho Gd Gd Ho O O O O O O Ho Ho O", "tags": "11001100000011010001100001110101101101101100000100001011100001010101011112222112122221212122212121222122211211112112121221211112221211111111221211111111111111111111", "positions_angstrom": [[3.299, 7.839, 10.601], [7.255, 5.68, 12.135], [2.245, 6.961, 6.019], [9.739, 0.756, 5.232], [0.684, 1.459, 11.313], [7.844, 10.014, 8.978], [4.377, 3.445, 6.8], [8.325, 4.834, 6.581], [2.793, 5.748, 6.947], [3.972, 4.904, 6.168], [1.731, 2.239, 8.87], [9.006, 8.667, 5.56], [3.398, 6.755, 15.35], [7.089, 10.099, 13.223], [6.05, 4.673, 8.808], [8.87, 9.768, 10.197], [5.438, 9.182, 6.637], [8.047, 7.608, 6.357], [8.058, 1.578, 7.003], [2.894, 2.542, 11.431], [5.626, 8.109, 12.326], [2.16, 9.079, 7.77], [0.265, 2.458, 6.809], [9.608, 6.411, 8.592], [4.755, 3.789, 8.361], [6.942, 4.004, 10.002], [3.498, 5.331, 10.845], [10.112, 0.591, 12.227], [3.973, 8.956, 5.961], [9.15, 3.928, 11.475], [6.451, 1.424, 6.881], [8.057, 8.668, 11.207], [5.791, 1.696, 19.622], [10.213, 9.863, 7.439], [10.322, 4.954, 11.136], [1.034, 4.043, 10.581], [1.187, 9.284, 5.362], [5.5, 6.104, 9.43], [5.742, 3.05, 13.408], [9.506, 5.06, 7.693], [9.598, 6.063, 10.162], [3.318, 1.647, 12.801], [5.422, 9.258, 8.28], [1.712, 4.614, 7.419], [3.032, 2.526, 6.687], [6.487, 8.022, 6.23], [5.645, 2.652, 6.169], [3.9, 6.527, 9.817], [9.346, 2.083, 6.143], [3.34, 6.514, 8.26], [2.411, 8.58, 6.234], [6.914, 4.845, 7.428], [0.493, 7.847, 14.161], [8.411, 7.38, 7.966], [10.401, 9.322, 9.794], [8.888, 0.58, 11.111], [1.557, 2.49, 10.476], [0.404, 7.352, 8.363], [8.251, 6.157, 5.644], [1.647, 2.975, 7.441], [6.047, 0.08, 6.077], [6.616, 9.329, 11.918], [5.942, 1.275, 8.414], [7.559, 4.228, 11.488], [10.173, 9.781, 5.818], [6.249, 10.339, 9.153], [8.738, 3.546, 5.659], [5.921, 10.214, 10.728], [0.667, 8.96, 8.383], [9.137, 9.525, 15.914], [9.608, 1.204, 13.605], [2.896, 0.116, 12.828], [7.596, 7.223, 14.234], [2.31, 4.477, 22.235], [9.307, 4.471, 22.241], [0.558, 0.336, 21.944], [0.564, 7.061, 23.337], [7.516, 8.132, 19.666], [4.251, 9.474, 18.091], [7.561, 5.586, 21.957], [5.865, 0.304, 17.976], [7.561, 0.337, 21.95], [5.813, 5.917, 23.768], [0.543, 3.057, 21.753], [4.06, 1.808, 23.336], [1.235, 6.707, 18.798], [2.308, 0.668, 23.754], [7.201, 6.848, 17.914], [5.807, 3.105, 23.721], [2.323, 9.202, 20.042], [2.318, 8.361, 23.7], [4.077, 8.31, 21.748], [0.555, 1.809, 23.336], [4.073, 1.579, 17.53], [4.068, 7.063, 23.336], [0.623, 1.526, 17.931], [9.314, 8.358, 23.714], [9.241, 6.968, 19.645], [2.314, 5.921, 23.76], [2.302, 3.107, 23.703], [5.814, 9.722, 22.232], [0.441, 8.238, 19.683], [9.31, 0.663, 23.761], [4.063, 0.337, 21.942], [5.818, 8.359, 23.711], [7.596, 2.805, 19.529], [5.905, 6.528, 13.441], [5.813, 4.472, 22.244], [3.963, 6.613, 18.464], [4.097, 2.788, 19.603], [2.413, 4.28, 19.924], [5.783, 5.548, 18.625], [5.805, 0.662, 23.759], [9.72, 6.677, 16.691], [5.862, 6.94, 20.071], [7.558, 1.809, 23.343], [3.007, 5.246, 15.993], [9.309, 9.722, 22.234], [3.234, 6.743, 13.677], [9.316, 5.915, 23.765], [4.068, 3.058, 21.755], [2.385, 7.793, 16.072], [4.065, 5.585, 21.952], [0.274, 8.177, 16.061], [6.052, 2.63, 14.953], [2.403, 1.71, 19.808], [0.14, 9.532, 12.334], [9.301, 3.106, 23.719], [7.556, 3.056, 21.758], [2.312, 9.726, 22.228], [9.294, 9.47, 20.073], [0.56, 5.583, 21.951], [4.222, 8.256, 19.654], [9.3, 1.755, 19.779], [0.541, 2.817, 19.514], [9.36, 4.248, 20.05], [5.834, 9.491, 20.11], [0.584, 9.263, 17.905], [2.38, 5.305, 18.128], [7.556, 4.364, 18.168], [0.558, 8.308, 21.751], [7.566, 7.062, 23.343], [9.292, 5.485, 18.301], [7.567, 8.307, 21.753], [5.067, 6.96, 15.404], [7.178, 8.27, 16.167], [0.44, 5.822, 12.343], [9.37, 7.55, 12.854], [7.444, 9.414, 18.151], [4.976, 4.519, 13.469], [6.253, 10.279, 16.06], [9.307, 0.261, 18.117], [2.704, 4.766, 12.618], [2.362, 0.21, 18.225], [7.77, 0.839, 14.755], [5.793, 4.205, 20.129], [4.931, 1.829, 12.735], [4.285, 4.113, 17.98], [0.51, 4.288, 17.992], [2.884, 2.671, 14.029], [7.096, 3.105, 12.562], [4.102, 3.11, 15.925], [2.287, 8.606, 12.435], [7.549, 1.596, 17.775]]}, "structure_after_r2SCAN": {"cell_angstrom": [10.5, 10.5, 29.0], "elements": "O O O O O O Si Si Si O O O Si O Si Si Si Si O O O O O Si O O O Si O O Si O O O Si O O O Si O O Si O O O O O Si Si O Si O O O O O Si O O Si O Si O Si Si Si O O Si O O O O Hf Hf O Hf Hf O O Hf O O O Hf O O O O O O O Hf O Hf O O O O O Hf Hf O O O Hf Hf Hf O Hf O Hf O O O Hf O Hf O O O O O Hf O O O O O Hf O O Hf O Hf O O O Hf O O Hf Hf O O Gd O Gd O O O Ho Gd Gd Ho O O O O O O Ho Ho O", "tags": "11001100000011010001100001110101101101101100000100001011100001010101011112222112122221212122212121222122211211112112121221211112221211111111221211111111111111111111", "positions_angstrom": [[3.429, 7.889, 10.535], [7.395, 5.538, 11.918], [2.245, 6.961, 6.019], [9.739, 0.756, 5.232], [0.857, 1.504, 11.332], [7.887, 10.072, 8.964], [4.377, 3.445, 6.8], [8.325, 4.834, 6.581], [2.793, 5.748, 6.947], [3.972, 4.904, 6.168], [1.731, 2.239, 8.87], [9.006, 8.667, 5.56], [3.913, 6.726, 15.168], [7.294, 10.117, 13.187], [6.05, 4.673, 8.808], [8.942, 9.841, 10.163], [5.438, 9.182, 6.637], [8.047, 7.608, 6.357], [8.058, 1.578, 7.003], [3.083, 2.539, 11.345], [5.794, 8.121, 12.274], [2.16, 9.079, 7.77], [0.265, 2.458, 6.809], [9.608, 6.411, 8.592], [4.755, 3.789, 8.361], [6.956, 3.881, 9.896], [3.544, 5.36, 10.825], [10.294, 0.62, 12.207], [3.973, 8.956, 5.961], [9.286, 3.787, 11.169], [6.451, 1.424, 6.881], [8.19, 8.711, 11.157], [6.501, 1.662, 19.322], [10.213, 9.863, 7.439], [10.425, 4.898, 11.08], [1.212, 4.075, 10.566], [1.187, 9.284, 5.362], [5.547, 6.105, 9.426], [5.952, 3.028, 13.226], [9.506, 5.06, 7.693], [9.715, 6.081, 10.173], [3.506, 1.655, 12.707], [5.422, 9.258, 8.28], [1.712, 4.614, 7.419], [3.032, 2.526, 6.687], [6.487, 8.022, 6.23], [5.645, 2.652, 6.169], [3.95, 6.536, 9.79], [9.346, 2.083, 6.143], [3.34, 6.514, 8.26], [2.411, 8.58, 6.234], [6.914, 4.845, 7.428], [1.142, 7.724, 13.848], [8.411, 7.38, 7.966], [10.467, 9.361, 9.795], [9.047, 0.633, 11.103], [1.703, 2.52, 10.46], [0.404, 7.352, 8.363], [8.251, 6.157, 5.644], [1.647, 2.975, 7.441], [6.047, 0.08, 6.077], [6.773, 9.35, 11.897], [5.942, 1.275, 8.414], [7.711, 4.088, 11.302], [10.173, 9.781, 5.818], [6.276, 10.342, 9.145], [8.738, 3.546, 5.659], [6.018, 10.231, 10.734], [0.667, 8.96, 8.383], [9.714, 9.188, 15.559], [9.838, 1.278, 13.584], [3.096, 0.132, 12.802], [7.911, 7.149, 13.91], [3.031, 4.387, 21.852], [10.028, 4.38, 21.859], [1.279, 0.245, 21.561], [1.284, 6.97, 22.954], [8.215, 8.065, 19.275], [4.982, 9.374, 17.753], [8.282, 5.496, 21.574], [6.54, 0.248, 17.777], [8.282, 0.246, 21.568], [6.533, 5.826, 23.385], [1.263, 2.967, 21.37], [4.78, 1.717, 22.954], [1.84, 6.596, 18.499], [3.029, 0.577, 23.371], [7.84, 6.828, 17.541], [6.528, 3.015, 23.338], [3.013, 9.105, 19.657], [3.039, 8.27, 23.317], [4.798, 8.219, 21.365], [1.275, 1.718, 22.953], [4.732, 1.537, 17.302], [4.789, 6.972, 22.953], [1.3, 1.432, 17.56], [10.035, 8.267, 23.331], [9.911, 6.91, 19.247], [3.035, 5.83, 23.377], [3.022, 3.017, 23.32], [6.534, 9.632, 21.849], [1.098, 8.179, 19.327], [10.031, 0.572, 23.378], [4.784, 0.246, 21.559], [6.539, 8.268, 23.328], [8.294, 2.762, 19.157], [6.166, 6.456, 13.219], [6.534, 4.381, 21.861], [4.61, 6.532, 18.183], [4.77, 2.707, 19.253], [3.123, 4.181, 19.624], [6.467, 5.498, 18.255], [6.526, 0.572, 23.376], [10.478, 6.395, 16.311], [6.569, 6.88, 19.697], [8.278, 1.718, 22.961], [3.449, 5.222, 15.763], [10.03, 9.631, 21.852], [3.731, 6.718, 13.511], [10.037, 5.825, 23.382], [4.788, 2.968, 21.372], [2.982, 7.833, 15.867], [4.786, 5.494, 21.569], [0.86, 8.018, 15.76], [6.323, 2.657, 14.78], [3.076, 1.611, 19.452], [0.347, 9.583, 12.324], [10.022, 3.015, 23.336], [8.276, 2.965, 21.376], [3.032, 9.636, 21.845], [9.984, 9.408, 19.705], [1.28, 5.493, 21.568], [4.92, 8.175, 19.304], [9.968, 1.667, 19.372], [1.236, 2.68, 19.163], [10.069, 4.149, 19.702], [6.534, 9.436, 19.749], [1.172, 9.158, 17.546], [3.03, 5.239, 17.88], [8.276, 4.329, 17.822], [1.278, 8.218, 21.368], [8.286, 6.972, 22.96], [10.041, 5.376, 17.965], [8.288, 8.216, 21.37], [5.56, 6.851, 15.242], [7.638, 8.277, 15.807], [0.458, 5.662, 12.38], [9.726, 7.619, 12.722], [8.124, 9.402, 17.818], [5.206, 4.472, 13.294], [6.746, 10.298, 15.839], [9.969, 0.202, 17.715], [2.799, 4.783, 12.648], [3.033, 0.072, 17.822], [7.95, 1.056, 14.575], [6.503, 4.153, 19.744], [5.121, 1.794, 12.631], [4.926, 4.072, 17.651], [1.241, 4.15, 17.692], [3.099, 2.668, 13.947], [7.33, 2.971, 12.419], [4.441, 3.06, 15.737], [2.62, 8.634, 12.388], [8.203, 1.555, 17.388]]}, "notes_on_the_results": {"known_limit": "Where our DFT code holds a lanthanide's 4f shell in the core, it uses pslibrary's PAW files with an added f projector. That projector was set by agreement with VASP, so a repeat in VASP isn't wholly independent. "}, "run_times": ["melt and quench of 2 cells with the learned potential PET-MAD, 64 runs (164 atoms): 2,110 to 5,670 s each on 4 vCPUs (AMD EPYC, Intel Xeon).", "r²SCAN relaxation in VASP, 128 runs (164 atoms): 1,532 to 10,243 s each on 16 vCPUs (AMD EPYC, Intel Xeon).", "HSE06 single point in VASP, 4 runs (164 atoms): 1,679 to 2,540 s each on 16 vCPUs (AMD EPYC, Intel Xeon)."]}